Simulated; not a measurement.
{"material": "amorphous SiO₂/largely crystalline HfO₂ with an oxide layer of 50% Nd and 50% Sc", "family": "dipole layers between amorphous silica and largely crystalline hafnia", "design": {"dopant": "Sc", "codopant": "Nd", "share": 50}, "added_cations_1e14_per_cm2": {"Nd": 3.63, "Sc": 3.63}, "method": "Learned potentials made this structure. NEP89 quenched the two films, and PET-MAD relaxed them, and then, with every mass set to 25 u, melted the middle of the stack at 5000 K, held it at 3200 K for 4.5 ps, cooled it to 1400 K in 9 ps and then to 100 K, and relaxed it. r²SCAN in our DFT code at 500 eV (PAW, Γ point, dipole correction) then relaxed it for up to 12 steps, towards 0.12 eV/Å. Atoms tagged 0 stayed where the potentials put them, and those tagged 2 moved as one body. The undoped stacks' and crystalline oxides' values were calculated beforehand in our DFT code, with the same PAW files. A threshold shift is the vacuum step of a blank, which is the same stack with a layer of HfO₂, less this stack's. The learned potential is poor for open 4f shells, so it melted La in place of Nd, and only the DFT relaxation tells the two apart. There Nd is trivalent, with its 4f electrons held in the core, so their levels are left out of the gap.", "check_against_measurements": "This method missed its check: for six elements, differences between mean shifts were 0.32 V off, where 0.25 was allowed and predicting no change gives 0.44. That supports a large change's direction, and not its size. The other quantities are unchecked. No measured shift was compared for Nd. Measured with Sc alone, in other stacks: −0.05 V for a whole film of its oxide, with fixed charge taken out (Adachi et al., ECS Transactions 11(4), 157, 2007).", "limits": "There is no silicon channel, gate metal or fixed charge, and the layer was put at the interface by hand. The potentials have no explicit long-range electrostatics. PET-MAD's energies favour large dipoles more than r²SCAN's do, so it probably exaggerates differences between layers. The slab's free faces can set its gap. The melt's height is fixed by an assumed volume for each oxide, which the added thickness mostly repeats.", "note": "This is one small glass. Its step scatters from glass to glass by 0.6 to 1.2 V, depending on the layer, so only the mean of many is a prediction. A state's shares are as our DFT code divides it among the atoms, and another division would give other shares.", "caution": "Some of these results are doubtful; see the notes after them.", "zero_of_the_shifts": "The blank only adds HfO₂ to HfO₂, which should shift nothing, yet its vacuum step lies 0.26 ± 0.05 V from that of the stack with no layer, for an unknown cause. So the zero of these shifts is unsure by about that much, and those from the blank were mostly more negative than the measured ones.", "threshold_shift_of_all_cells_V": {"mean": -0.433, "standard_error": 0.063, "cells": 128, "mean_from_the_stack_with_no_layer": -0.168}, "r2SCAN": {"vacuum_step_hafnia_less_silica_eV": -2.523, "slab_gap_eV": 3.019, "highest_filled_state_shares": {"O": 0.95, "Si": 0.01, "Hf": 0.0, "Sc": 0.0, "Nd": 0.03}, "lowest_empty_state_shares": {"O": 0.4, "Si": 0.0, "Hf": 0.6, "Sc": 0.0, "Nd": 0.0}, "threshold_shift_V": 0.682, "largest_force_left_eV_per_angstrom": 0.117, "dopants": {"Nd": {"effective_coordination_number": 5.0, "oxygen_bond_angstrom": 2.387, "share_of_its_oxygens_on_Si": 0.61, "share_of_its_oxygens_on_Hf": 0.39}, "Sc": {"effective_coordination_number": 4.94, "oxygen_bond_angstrom": 2.089, "share_of_its_oxygens_on_Si": 0.45, "share_of_its_oxygens_on_Hf": 0.59}}, "Si_O_Si_bridges": 39, "oxygens_on_one_Si": 18, "O_O_bonds": 0}, "structure_from_the_learned_potentials": {"cell_angstrom": [10.5, 10.5, 29.0], "elements": "O Si O Si O O Si Si O Si O Si O O O O Si O O O O Si Si O O O Si O O O O O Si O O O O Si O O O O Si O O Si Si Si O O O Si O O Si O O O O O O Si Si O O O O O Si Si Si Si O Hf O O Hf O O O Hf Hf O O O Hf O Hf O Hf O O Hf O O O O Hf O O O O O Hf Hf O O Hf Hf O O Hf Hf O Hf O O Hf O O O O O O O O Hf O Hf O Hf O O O O O O Hf O O O Hf Hf Hf O O O Sc O O O Nd O O Sc Nd Nd Nd O Sc Sc O O O", "tags": "00111000011111000101011110011001010101110110101111110011011000000000001111222222211212111121222212111111212122222222212111122221112212121111211111111111111111111111", "positions_angstrom": [[10.264, 2.8, 5.333], [2.263, 7.018, 6.878], [6.229, 5.71, 18.031], [3.322, 1.057, 14.939], [3.944, 7.93, 10.567], [3.798, 2.827, 8.122], [10.419, 5.594, 7.373], [8.931, 3.667, 5.842], [3.517, 6.931, 5.874], [6.034, 5.386, 16.428], [5.577, 2.014, 9.77], [4.093, 2.747, 9.694], [7.139, 4.145, 11.642], [7.142, 0.212, 10.537], [2.628, 7.058, 8.458], [5.298, 7.05, 7.698], [6.586, 6.3, 8.29], [3.687, 2.241, 16.014], [7.691, 7.498, 8.356], [9.082, 6.446, 10.447], [1.378, 5.684, 6.694], [10.307, 1.003, 12.251], [4.143, 9.2, 11.587], [9.059, 2.517, 9.763], [0.245, 0.235, 10.877], [4.754, 1.205, 6.181], [3.985, 2.627, 6.518], [2.575, 2.965, 18.813], [0.993, 2.113, 12.524], [5.816, 10.239, 8.152], [1.142, 0.468, 5.963], [2.831, 9.498, 12.443], [9.658, 3.0, 8.403], [3.454, 1.694, 13.42], [2.437, 2.69, 5.97], [2.778, 4.006, 12.441], [10.167, 6.987, 8.149], [6.393, 5.581, 11.436], [4.125, 4.276, 10.148], [4.499, 10.334, 10.471], [7.506, 3.908, 5.056], [1.316, 8.343, 10.379], [5.795, 0.33, 9.685], [3.308, 9.922, 7.273], [8.866, 1.718, 12.315], [5.055, 7.336, 6.111], [0.409, 9.551, 9.802], [9.061, 7.424, 9.218], [6.322, 5.86, 9.821], [7.876, 8.237, 16.92], [9.388, 8.96, 9.683], [3.529, 5.04, 11.453], [1.452, 8.335, 6.369], [1.031, 9.946, 8.37], [2.548, 7.359, 10.036], [3.034, 2.05, 10.729], [5.306, 8.948, 5.887], [2.33, 6.024, 10.957], [4.356, 10.349, 15.108], [5.923, 6.235, 5.245], [10.247, 4.506, 8.555], [1.723, 9.815, 6.948], [6.281, 4.722, 5.817], [6.855, 5.044, 7.306], [4.933, 3.802, 5.889], [8.547, 2.899, 7.225], [9.44, 5.187, 6.152], [0.447, 2.175, 7.818], [0.943, 2.064, 6.248], [4.836, 10.209, 6.846], [2.577, 2.398, 12.274], [7.7, 7.583, 15.463], [9.925, 7.727, 12.807], [0.802, 9.325, 18.166], [0.689, 6.397, 23.881], [0.684, 8.839, 23.943], [9.438, 2.451, 23.52], [2.434, 6.446, 21.922], [4.184, 6.396, 23.88], [2.436, 1.198, 21.938], [2.435, 7.692, 23.511], [3.887, 3.475, 17.442], [0.529, 2.551, 20.095], [9.435, 9.171, 22.129], [7.031, 4.123, 16.368], [5.938, 2.451, 23.52], [4.132, 0.346, 20.232], [6.032, 1.226, 19.76], [2.177, 8.258, 19.187], [2.636, 6.427, 19.782], [5.932, 6.45, 21.922], [0.905, 3.662, 16.61], [0.688, 5.033, 22.404], [2.436, 3.916, 22.123], [7.686, 8.839, 23.944], [0.686, 3.595, 23.939], [7.792, 0.012, 20.26], [9.435, 7.694, 23.513], [7.625, 2.471, 19.81], [1.351, 8.346, 16.549], [7.713, 5.155, 20.216], [7.255, 6.643, 12.305], [7.539, 7.679, 19.815], [9.322, 6.42, 19.77], [4.186, 10.285, 22.42], [0.643, 0.002, 20.201], [9.438, 6.446, 21.926], [2.819, 6.832, 16.211], [7.687, 10.287, 22.423], [5.937, 3.921, 22.125], [7.687, 1.153, 23.897], [2.436, 2.448, 23.521], [0.686, 10.285, 22.421], [9.44, 3.917, 22.121], [7.689, 5.033, 22.402], [0.689, 1.152, 23.897], [4.184, 8.837, 23.941], [9.401, 1.436, 19.692], [4.187, 1.151, 23.896], [9.49, 5.336, 18.032], [4.237, 5.235, 20.281], [1.762, 0.653, 15.19], [3.431, 7.529, 14.489], [5.937, 9.175, 22.133], [7.689, 3.596, 23.935], [5.936, 1.202, 21.938], [5.935, 7.693, 23.511], [2.443, 0.132, 18.203], [7.971, 9.206, 18.591], [7.273, 8.757, 14.454], [4.186, 5.032, 22.404], [2.435, 9.171, 22.13], [5.378, 2.676, 18.492], [9.437, 1.198, 21.94], [1.233, 6.123, 15.12], [7.684, 6.398, 23.875], [9.764, 3.925, 14.518], [2.209, 1.308, 19.874], [0.715, 5.52, 20.181], [8.893, 6.574, 15.126], [4.185, 3.594, 23.937], [10.22, 5.222, 15.891], [4.06, 9.291, 18.527], [5.94, 6.403, 19.857], [10.197, 10.496, 13.516], [4.874, 5.661, 12.084], [4.419, 5.122, 16.272], [0.675, 3.92, 18.572], [9.408, 2.727, 18.057], [2.45, 5.551, 17.993], [5.44, 8.968, 12.533], [9.416, 5.577, 12.494], [4.505, 7.785, 19.793], [4.204, 8.117, 17.007], [7.74, 3.898, 18.307], [7.991, 8.899, 12.209], [10.377, 1.923, 15.435], [1.257, 8.705, 13.875], [9.513, 0.045, 18.058], [5.071, 8.652, 14.511], [7.593, 2.294, 10.952], [6.305, 6.681, 15.486], [9.858, 8.142, 18.978], [6.009, 10.122, 18.446]]}, "structure_after_r2SCAN": {"cell_angstrom": [10.5, 10.5, 29.0], "elements": "O Si O Si O O Si Si O Si O Si O O O O Si O O O O Si Si O O O Si O O O O O Si O O O O Si O O O O Si O O Si Si Si O O O Si O O Si O O O O O O Si Si O O O O O Si Si Si Si O Hf O O Hf O O O Hf Hf O O O Hf O Hf O Hf O O Hf O O O O Hf O O O O O Hf Hf O O Hf Hf O O Hf Hf O Hf O O Hf O O O O O O O O Hf O Hf O Hf O O O O O O Hf O O O Hf Hf Hf O O O Sc O O O Nd O O Sc Nd Nd Nd O Sc Sc O O O", "tags": "00111000011111000101011110011001010101110110101111110011011000000000001111222222211212111121222212111111212122222222212111122221112212121111211111111111111111111111", "positions_angstrom": [[10.264, 2.8, 5.333], [2.263, 7.018, 6.878], [6.387, 5.444, 17.726], [3.468, 1.042, 14.929], [4.009, 7.948, 10.54], [3.798, 2.827, 8.122], [10.419, 5.594, 7.373], [8.931, 3.667, 5.842], [3.517, 6.931, 5.874], [6.316, 5.213, 16.076], [5.628, 2.04, 9.755], [4.131, 2.758, 9.682], [7.253, 4.174, 11.656], [7.179, 0.213, 10.518], [2.628, 7.058, 8.458], [5.298, 7.05, 7.698], [6.586, 6.3, 8.29], [3.977, 2.212, 15.961], [7.691, 7.498, 8.356], [9.051, 6.39, 10.393], [1.378, 5.684, 6.694], [10.414, 0.952, 12.257], [4.205, 9.231, 11.544], [9.073, 2.512, 9.774], [0.302, 0.201, 10.875], [4.754, 1.205, 6.181], [3.985, 2.627, 6.518], [2.945, 2.818, 18.578], [1.073, 2.086, 12.522], [5.816, 10.239, 8.152], [1.142, 0.468, 5.963], [2.899, 9.536, 12.4], [9.658, 3.0, 8.403], [3.556, 1.677, 13.406], [2.437, 2.69, 5.97], [2.852, 3.993, 12.458], [10.167, 6.987, 8.149], [6.454, 5.583, 11.426], [4.164, 4.282, 10.142], [4.522, 10.374, 10.434], [7.506, 3.908, 5.056], [1.365, 8.324, 10.378], [5.829, 0.359, 9.665], [3.308, 9.922, 7.273], [8.935, 1.585, 12.325], [5.055, 7.336, 6.111], [0.442, 9.514, 9.799], [9.061, 7.404, 9.205], [6.33, 5.849, 9.819], [8.147, 8.031, 16.692], [9.409, 8.927, 9.714], [3.595, 5.029, 11.465], [1.452, 8.335, 6.369], [1.031, 9.946, 8.37], [2.61, 7.356, 10.032], [3.089, 2.054, 10.727], [5.306, 8.948, 5.887], [2.412, 6.038, 10.98], [4.487, 10.312, 15.089], [5.923, 6.235, 5.245], [10.247, 4.506, 8.555], [1.723, 9.815, 6.948], [6.281, 4.722, 5.817], [6.855, 5.044, 7.306], [4.933, 3.802, 5.889], [8.547, 2.899, 7.225], [9.44, 5.187, 6.152], [0.447, 2.175, 7.818], [0.943, 2.064, 6.248], [4.836, 10.209, 6.846], [2.657, 2.387, 12.274], [7.931, 7.492, 15.197], [9.996, 7.784, 12.659], [1.173, 9.169, 17.838], [1.065, 6.202, 23.57], [1.06, 8.644, 23.631], [9.814, 2.256, 23.208], [2.81, 6.251, 21.611], [4.56, 6.201, 23.568], [2.812, 1.004, 21.627], [2.81, 7.497, 23.2], [4.298, 3.485, 17.312], [0.87, 2.354, 19.758], [9.811, 8.976, 21.818], [7.352, 3.982, 16.048], [6.313, 2.256, 23.209], [4.512, 0.161, 19.932], [6.404, 1.038, 19.462], [2.549, 8.073, 18.838], [3.011, 6.265, 19.469], [6.308, 6.255, 21.61], [1.161, 3.59, 16.33], [1.064, 4.838, 22.093], [2.811, 3.722, 21.811], [8.062, 8.644, 23.633], [1.062, 3.4, 23.627], [8.16, -0.188, 19.972], [9.811, 7.5, 23.201], [8.018, 2.272, 19.572], [1.675, 8.202, 16.229], [8.054, 4.959, 19.898], [7.295, 6.684, 12.277], [7.906, 7.475, 19.512], [9.681, 6.238, 19.456], [4.562, 10.09, 22.109], [1.019, -0.184, 19.903], [9.814, 6.252, 21.614], [3.134, 6.628, 15.811], [8.063, 10.092, 22.111], [6.313, 3.726, 21.814], [8.063, 0.958, 23.586], [2.812, 2.253, 23.209], [1.062, 10.09, 22.11], [9.815, 3.722, 21.809], [8.065, 4.838, 22.09], [1.065, 0.956, 23.586], [4.56, 8.642, 23.629], [9.766, 1.239, 19.374], [4.563, 0.956, 23.584], [9.79, 5.149, 17.754], [4.606, 5.045, 19.985], [1.921, 0.674, 15.259], [3.664, 7.456, 14.171], [6.313, 8.98, 21.821], [8.065, 3.401, 23.624], [6.312, 1.008, 21.627], [6.311, 7.498, 23.2], [2.831, -0.048, 17.918], [8.354, 9.02, 18.316], [7.458, 8.741, 14.312], [4.561, 4.838, 22.092], [2.811, 8.976, 21.818], [5.84, 2.574, 18.271], [9.813, 1.002, 21.628], [1.473, 6.032, 14.823], [8.06, 6.203, 23.564], [9.933, 3.881, 14.275], [2.59, 1.124, 19.56], [1.089, 5.342, 19.859], [9.148, 6.508, 14.85], [4.561, 3.399, 23.625], [10.471, 5.114, 15.63], [4.434, 9.116, 18.151], [6.302, 6.218, 19.544], [10.401, 10.484, 13.559], [4.952, 5.62, 12.098], [4.711, 4.963, 15.848], [1.021, 3.748, 18.267], [9.693, 2.503, 17.699], [2.913, 5.343, 17.707], [5.544, 9.029, 12.446], [9.396, 5.617, 12.444], [4.877, 7.6, 19.427], [4.542, 7.948, 16.626], [7.994, 3.669, 18.027], [8.035, 8.899, 12.049], [10.492, 1.839, 15.274], [1.35, 8.597, 13.72], [9.87, -0.146, 17.747], [5.244, 8.649, 14.415], [7.65, 2.272, 11.007], [6.582, 6.547, 15.212], [10.234, 7.954, 18.668], [6.384, 9.952, 18.142]]}, "notes_on_the_results": {"known_limit": "Where our DFT code holds a lanthanide's 4f shell in the core, it uses pslibrary's PAW files with an added f projector. That projector was set by agreement with VASP, so a repeat in VASP isn't wholly independent. "}, "run_times": ["melt and quench of 2 cells with the learned potential PET-MAD, 64 runs (164 atoms): 2,202 to 6,378 s each on 4 vCPUs (AMD EPYC, Intel Xeon).", "r²SCAN relaxation in our DFT code, 128 runs (164 atoms): 132 to 704 s each on 16 vCPUs (AMD EPYC, Intel Xeon).", "HSE06 single point in our DFT code, 4 runs (164 atoms): 435 to 778 s each on 16 vCPUs (AMD EPYC)."]}